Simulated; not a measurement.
{"formula": "BaGa2Ge2O8", "space_group": "P2_1/c", "property": "the electronic and static permittivities, Born charges and optical vibrations at Γ", "method": {"name": "the dielectric response, starting from the crystal as relaxed in r²SCAN", "program": "our DFT code", "run_in": "r²SCAN", "as_run": ["Our DFT code calculated the response to a field and the vibrations at Γ by perturbation theory in r²SCAN, for the relaxed crystal."], "by_quantity": ["birefringence: r²SCAN, of the electrons alone, at long wavelengths; in size", "refractive index: r²SCAN, of the electrons alone, at long wavelengths"], "in_general": "Perturbation theory gives the electronic permittivity and, except in most magnets, the Born charges. Where it can't take the ground state's functional, another stands in. Harmonic vibrations give the ions' part. Against measurements, r²SCAN's electronic permittivity was typically 5% off (HSE06's 2%), at worst 31% high or 66% low, and the top frequency 3%. Across 120 crystals, r²SCAN's static permittivity was typically 4% off below 20, and 21% above. Our DFT code gives the electrons' response and force constants. A repeat uses VASP. Our own scripts take slopes where runs give only forces or Berry phases, impose symmetry and sum rules, find the modes, and apply Gonze and Lee's formulas."}, "notes": ["Our DFT code calculated the response to a field and the vibrations at Γ by perturbation theory in r²SCAN, for the relaxed crystal."], "structure": {"cell": {"a": 8.794, "b": 9.954, "c": 9.372, "beta": 90.32}, "sites": [["Ba", "4e", 0.2499, 0.0879, 0.1087], ["Ga", "4e", 0.0712, 0.6919, 0.0615], ["Ga", "4e", 0.4328, 0.0798, 0.7288], ["Ge", "4e", 0.0628, 0.0835, 0.7355], ["Ge", "4e", 0.4386, 0.6961, 0.065], ["O", "4e", 0.006, 0.0771, 0.3027], ["O", "4e", 0.0587, 0.6336, 0.6257], ["O", "4e", 0.0629, 0.1916, 0.5898], ["O", "4e", 0.2447, 0.0879, 0.8137], ["O", "4e", 0.2609, 0.6433, 0.0065], ["O", "4e", 0.4297, 0.1906, 0.5746], ["O", "4e", 0.4411, 0.6363, 0.624], ["O", "4e", 0.4928, 0.0896, 0.2992]], "relaxed_in": "r²SCAN", "starting_structure": "a measured one from the Crystallography Open Database"}, "values": {"electronic_permittivity": 2.88, "static_permittivity": 7.2, "refractive_index": 1.697, "birefringence": 0.022, "lowest_optical_vibration_at_Γ_in_cm⁻¹": 52, "highest_vibration_at_Γ_without_the_longitudinal_shift_in_cm⁻¹": 884, "highest_vibration_at_Γ_with_the_longitudinal_shift_in_cm⁻¹": 902}, "notes_on_the_results": {"notes": ["Electronic permittivity ε∞, with the ions held: 2.91 along b, and from 2.84 to 2.89 in the plane of a and c, with a mean of 2.88. Well below the gap and above the vibrations, the mean gives a refractive index of 1.697, and the birefringence is 0.022.", "Born charges in e, as means over directions, with their range over an element's sites: Ba +2.72, Ga +2.75 to +2.81, Ge +3.12 to +3.17, O −1.87 to −1.71.", "Static permittivity, with the ions free and the cell held: 7.09 along b, and from 7.27 to 7.33 in the plane of a and c, with a mean of 7.23. Of the 4.35 that the ions add to the mean, 0.38 comes from the vibration at 102 cm⁻¹ (kinetic energy 56% Ba, 16% Ge, 15% Ga and 13% O). The lowest vibration that adds 0.1 or more is at 52 cm⁻¹ (39% O, 28% Ge and 27% Ga), and adds 0.23. The polar vibrations' mean frequency, weighted by what each adds and taken over inverse squares, is 126 cm⁻¹.", "Optical vibrations at Γ, without the longitudinal shift, run from 52 to 884 cm⁻¹, and number 153. The lowest one's kinetic energy is 39% O, 28% Ge and 27% Ga, and the highest one's 91% O. With the field that a long polar wave brings, the highest frequency in any direction is 902 cm⁻¹."]}, "run_times": {"this_calculation": ["Our DFT code, r²SCAN DFPT Γ-point phonons, permittivity and Born charges with their ground state (52 atoms, 16 k-points, further k-points of its own for the field's response): 4.8 min on 16 vCPUs (AMD EPYC)."]}}